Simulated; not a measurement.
{"formula": "Ta2MoO6", "space_group": "C2/m", "property": "surface energy and band edges", "of": {"face": "(3 1 0)", "termination": "O, with O at 0.48 Å, TaO at 0.97 Å and Mo at 1.18 Å beneath it as cut"}, "method": {"name": "r²SCAN on a slab", "program": "dft", "known_error": "Magnets with a gap are untested, and on ten faces of other crystals ionisation energies were on average 0.8 eV too low in r²SCAN and 0.4 eV off in HSE06, and up to 1.7 and 1.1 too low."}, "notes": ["The slab was started in the crystal's magnetic order, and no other was tried at the face.", "The moments are sizes, for each element's outermost atoms, however deep those lie. Each is within a sphere whose radius is about 0.4 of its atom's shortest bond, so a change in that bond at the face changes the value by that alone.", "The cut isn't flat, but goes round some atoms.", "The cut breaks 10.9 Mo–O (2.12 to 2.19 Å), 2.7 Ta–O (2.03 Å) and 1.4 Ta–Ta (2.64 Å) bonds per nm², for the two new faces together.", "The slab's atoms weren't shaken in DFT, so any distortion that orders the orbitals at the face may have been missed. In our tests with a U on six faces whose ions have a choice of orbitals, shaking lowered two surface energies, by 12 and 23%.", "The slab is bare and stoichiometric. A learned potential (PET-OMat) chose its cut and starting positions, from which r²SCAN relaxed it, with its middle held. A reconstruction may have been missed.", "The values leave out spin–orbit coupling.", "The remaining notes are on the crystal's structure and ground state.", "r²SCAN can choose the wrong magnetic order, or give one to a crystal that really has none."], "caution": "Some of these results are doubtful; see the notes after them.", "structure": {"cell": {"a": 10.368, "b": 8.918, "c": 5.198, "beta": 118.56}, "sites": [["Ta", "4g", 0, 0.1481, 0], ["Ta", "4h", 0, 0.33, 0.5], ["Mo", "4i", 0.2587, 0, 0.7595], ["O", "4i", 0.1298, 0, 0.3124], ["O", "4i", 0.3835, 0, 0.2398], ["O", "8j", 0.1155, 0.3266, 0.2903], ["O", "8j", 0.1197, 0.1724, 0.792]], "relaxed_in": "r²SCAN", "starting_structure": "a calculated one from the Alexandria database", "slab": {"atoms": 216, "thickness_A": 17.2, "surface_cell": {"a": 10.4, "b": 14.35, "gamma": 80.1}}}, "values": {"surface_energy_J_per_m2": 1.13, "ionisation_energy_eV": 4.62, "electron_affinity_eV": 4.15, "gap_at_face_eV": 0.47, "tensile_surface_stress_averaged_over_directions_N_per_m": -1.6, "outer_atoms_move_out_from_slab_middle_A": {"O": -0.02}, "moment_within_spheres_of_topmost_atoms_μB": {"Mo": 2.41}, "their_moment_within_spheres_in_the_crystal_μB": {"Mo": 1.6}}, "ground_state": {"method": "r²SCAN", "program": "dft", "energy_above_hull_meV_per_atom": 180, "magnetic_order": "antiferromagnetic"}, "notes_on_the_results": {"notes": ["HSE06 wasn't run on this slab, and so gives no band edges, but it gives the crystal a gap of 1.17 eV.", "The surface stress isn't converged with thickness: a thinner slab gives -1.2 N/m.", "In r²SCAN+U (U = 2.7 eV on Mo) the crystal has a gap of 0.25 eV. Here it's relaxed and cut without the U, which our slabs keep only for closed shells, or for magnets with a clear gap. The slab's d or f electrons may still have settled in other orbitals than the crystal's, which isn't checked directly.", "Another cut of this face gives 1.08 J/m².", "The remaining notes are on the crystal's structure and ground state.", "The crystal's relaxation began in space group P-31m with 9 atoms in the primitive cell, and didn't keep that symmetry.", "Another structure of this formula, one built by analogy with a form of CrTa₂O₆, in space group P4_2/mnm, lies 93 meV per atom below the crystal.", "The pattern of the opposed spins is in doubt, since the order that was lowest in rougher runs seems to lack a change of structure by which the ground state gained.", "Without a U, the gap in r²SCAN of a compound with moments on an open d shell can be several times too narrow."]}, "run_times": {"this_property": ["The learned potential PET-OMat, first guess at the structure, which DFT may not use (36 atoms): 13 s on 4 vCPUs (AMD EPYC).", "The learned potential PET-OMat, screening and relaxations of candidate slabs, 5 runs: from 9 s (at most 96 atoms) to 16 min (at most 200 atoms, 11 faces) on 16 vCPUs (AMD EPYC), summing to 30 min.", "r²SCAN relaxation in a fixed cell, 12 runs (spin-polarised, cell with vacuum): from 2.5 min (108 atoms, 9 k-points, 9 steps) to 30 min (216 atoms, 6 k-points, 23 steps) on 16 vCPUs (AMD EPYC), summing to 95 min.", "r²SCAN single point, 19 runs (spin-polarised): from 27 s (36 atoms, 72 k-points) to 16 min (216 atoms, 6 k-points, cell with vacuum) on 16 vCPUs, summing to 53 min.", "r²SCAN single point with band energies, 8 runs (spin-polarised): from 11 s (36 atoms, 18 k-points, bands at 1 k-point) to 13 min (216 atoms, 6 k-points, bands at 14 k-points, cell with vacuum) on 16 vCPUs, summing to 51 min.", "HSE06 single point with band energies (36 atoms, 18 k-points, bands at 3 k-points, spin-polarised): 81 s on 16 vCPUs (AMD EPYC).", "HSE06 single point, 4 runs (spin-polarised, cell with vacuum): from 5.9 min (72 atoms, 6 k-points) to 12 min (108 atoms, 4 k-points) on 16 vCPUs (AMD EPYC), summing to 36 min.", "Together these used 71 vCPU-hours.", "These runs were for 6 cuts of its faces together."]}}